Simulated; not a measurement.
{"formula": "Ca2Ni12Cu5", "space_group": "R-3m", "property": "plasma frequency and Fermi velocity", "method": {"name": "r²SCAN", "program": "The DFT code and BoltzTraP2 26.3.1", "known_error": "In our tests on 28 metals, its plasma frequencies missed the measured ones by 13% in the median and were mostly too high, most of all in the magnets Fe and FeSn, at 1.7 and 2.6 times the measured."}, "notes": ["BoltzTraP2 interpolated the bands from 2128 irreducible k-points. The sums over the Fermi surface are at 300 K, without spin–orbit coupling. The plasma frequency is Drude's, unscreened. All electrons are taken to have one mean free path λ, which isn't calculated. Correlations that make electrons heavier are left out.", "These are the figures of the magnetic order that is given, and can change much with that order.", "The remaining notes are on the crystal's structure and ground state.", "r²SCAN can give a metal moments that are too large, or that the real one lacks, and can choose the wrong order."], "structure": {"cell": {"a": 8.307, "c": 12.022}, "sites": [["Ca", "6c", 0, 0, 0.343], ["Ni", "18f", 0.2919, 0, 0], ["Ni", "18h", 0.1651, 0.8349, 0.489], ["Cu", "6c", 0, 0, 0.0979], ["Cu", "9d", 0.5, 0, 0.5]], "relaxed_in": "r²SCAN", "starting_structure": "a calculated one from the Alexandria database"}, "values": {"plasma_frequency_eV": 3.17, "rms_fermi_velocity_1e5_m_per_s": 2.02, "resistivity_times_mean_free_path_1e-16_ohm_m2": 15.5, "lowest_plasma_frequency_eV": 2.9, "highest_plasma_frequency_eV": 3.3, "resistivity_times_mean_free_path_along_best_axis_1e-16_ohm_m2": 15.0, "resistivity_times_mean_free_path_along_worst_axis_1e-16_ohm_m2": 16.5, "spin_polarisation_of_current_percent": 66}, "ground_state": {"method": "r²SCAN", "program": "dft", "energy_above_hull_meV_per_atom": 59, "magnetic_order": "ferromagnetic"}, "notes_on_the_results": {"notes": ["The plasma frequency is 3.30 eV in the ab plane and 2.90 along c, with a root mean square of 3.17.", "The resistivity times λ is 15.0 × 10⁻¹⁶ Ω m² in the ab plane and 16.5 along c, with a harmonic mean of 15.5.", "The mean plasma frequency is 2.89 eV for the majority spin and 1.31 eV for the minority spin, which add in squares. In these sums the two spins have 0.15 and 1.04 states per eV and atom, with root-mean-square velocities of 5.17 and 0.89 × 10⁵ m/s. With one relaxation time, the current's spin polarisation is 66%, in favour of the majority spin."]}, "run_times": {"this_property": ["r²SCAN single point with band energies, 24 runs (19 atoms, 400 k-points, spin-polarised): from 38 s (bands at 100 k-points) to 2.6 min (bands at 236 k-points) on 16 vCPUs, summing to 44 min.", "BoltzTraP2, band interpolation and Boltzmann transport, 5 runs (19 atoms): from 6 s (22 bands, 50 irreducible k-points) to 35 s (25 bands, 2,128 irreducible k-points) on 4 vCPUs, summing to 69 s.", "Together these used 12 vCPU-hours."]}}